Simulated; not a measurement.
{"formula": "Ca5Ag4Sn", "space_group": "P4/mmm", "property": "relaxed structure and formation energy", "method": {"name": "r²SCAN", "program": "dft", "known_error": "On alloys and other crystals with few anions or none in our tests, it missed measured formation enthalpies by 0.05 eV per atom and volumes by 1.5% on average. Its competing phases and elements may have used any of our builds. Put on one zero, their energies agreed within 0.13 meV per atom in nine of ten, but about one magnetic run in fifty ended in another state."}, "notes": ["A learned potential took the relaxation's first steps, and DFT finished it. No distortion of lower symmetry was looked for, except any that an order of spins or orbitals brings, so the crystal may be unstable against one.", "The values with spin–orbit coupling rest on a further run, with no atom moved. All the others leave it out.", "The hull is built from a list of measured and predicted phases of these elements, in the same method. Most of those were relaxed by a learned potential and then loosely by DFT, which in a few left the potential's cell as it was.", "In our tests the cohesive energies of 22 transition metals missed by 0.4 eV per atom on average, and a compound carries its elements' errors in proportion.", "The states at the Fermi level are averaged over about 0.1 eV.", "A label such as Ca1 counts that element's sites, in the structure's order.", "The formation energy is relative to fcc Ca, fcc Ag and grey Sn.", "Our list of phases has no other structure of this formula, so none was compared.", "r²SCAN puts grey tin, the reference for Sn, about 0.1 eV per atom too far below white tin, the metal (against the real difference in Mehl et al., arXiv:2010.07168). So a metal's formation energy can be about 0.1 eV too high for each Sn atom, as our fit to measured intermetallics also finds, with a wide scatter. That changes its energy above the hull only where elemental Sn is a competing phase."], "structure": {"cell": {"a": 3.696, "c": 18.769}, "sites": [["Ca", "1a", 0, 0, 0], ["Ca", "2g", 0, 0, 0.195], ["Ca", "2g", 0, 0, 0.3916], ["Ag", "2h", 0.5, 0.5, 0.0966], ["Ag", "2h", 0.5, 0.5, 0.2916], ["Sn", "1d", 0.5, 0.5, 0.5]], "relaxed_in": "r²SCAN", "before_relaxation": {"source": "a calculated one from the Alexandria database", "space_group": "P4/mmm", "cell": {"a": 3.719, "c": 18.927}, "sites": [["Ca", "1a", 0, 0, 0], ["Ca", "2g", 0, 0, 0.1954], ["Ca", "2g", 0, 0, 0.3923], ["Ag", "2h", 0.5, 0.5, 0.0976], ["Ag", "2h", 0.5, 0.5, 0.2925], ["Sn", "1d", 0.5, 0.5, 0.5]]}}, "values": {"formation_energy_eV_per_atom": -0.371, "energy_above_hull_meV_per_atom": 65, "cohesive_energy_eV_per_atom": 2.89, "band_gap_eV": 0.0, "states_at_fermi_level_per_eV_per_atom": 0.64, "unenhanced_sommerfeld_coefficient_mJ_per_K2_per_mol_of_atoms": 1.51, "density_g_per_cm3": 4.86, "volume_Å3_per_atom": 25.64, "magnetic_order": "none", "formation_energy_with_spin_orbit_eV_per_atom": -0.371, "band_gap_with_spin_orbit_eV": 0.0, "states_at_fermi_level_with_spin_orbit_per_eV_per_atom": 0.64, "dimensions_of_bonding": 3, "is_polar": false, "nearest_neighbours_Å": {"Ca–Ag": 3.18, "Ca–Sn": 3.31}, "neighbours": {"Ca1": "8 Ag at 3.18 Å and 6 Ca (2 at 3.66 and 4 at 3.70 Å)", "Ca2": "8 Ag (4 at 3.18 and 4 at 3.20 Å) and 6 Ca (1 at 3.66, 1 at 3.69 and 4 at 3.70 Å)", "Ca3": "4 Ag at 3.22 Å, 4 Sn at 3.31 Å and 5 Ca (1 at 3.69 and 4 at 3.70 Å)", "Ag1": "8 Ca (4 at 3.18 and 4 at 3.20 Å) and 6 Ag (1 at 3.63, 1 at 3.66 and 4 at 3.70 Å)", "Ag2": "8 Ca (4 at 3.18 and 4 at 3.22 Å) and 5 Ag (1 at 3.66 and 4 at 3.70 Å)", "Sn": "8 Ca at 3.31 Å"}, "shortest_distances_of_other_pairs_Å": {"Sn–Sn": 3.7, "Ag–Sn": 3.91}, "lowest_mixture_of_other_formulas": [{"formula": "CaAg", "space_group": "Cmcm", "share_of_atoms": 0.4, "formation_energy_eV_per_atom": -0.306, "structure_is_from": "the Materials Project"}, {"formula": "CaAg2", "space_group": "Imma", "share_of_atoms": 0.3, "formation_energy_eV_per_atom": -0.28, "structure_is_from": "the Materials Project"}, {"formula": "Ca2Sn", "space_group": "Pnma", "share_of_atoms": 0.3, "formation_energy_eV_per_atom": -0.766, "structure_is_from": "the Materials Project"}], "energy_above_that_mixture_meV_per_atom": 65}, "notes_on_the_results": {"notes": ["The relaxed crystal is itself among the listed phases, one from Alexandria.", "No lower state came from starting with parallel or opposed spins."]}, "run_times": {"relaxation_and_ground_state": ["The learned potential PET-MAD, first guess at the structure, which DFT may not use (10 atoms): 10 s on 4 vCPUs (AMD EPYC).", "r²SCAN single point, 9 runs (10 atoms): from 12 s (36 k-points, spin-polarised) to 24 s (392 k-points) on 4 vCPUs (AMD EPYC), summing to 2.6 min.", "r²SCAN single point, 4 runs (20 atoms, spin-polarised, light settings): from 6 s (81 k-points) to 19 s (64 k-points) on 16 vCPUs (AMD EPYC), summing to 48 s.", "r²SCAN relaxation (10 atoms, 144 k-points, 4 steps): 24 s on 4 vCPUs (AMD EPYC).", "r²SCAN relaxation (10 atoms, 392 k-points, 4 steps): 14 s on 16 vCPUs (AMD EPYC).", "r²SCAN single point with band energies (10 atoms, 256 k-points, bands at 102 k-points): 13 s on 16 vCPUs (AMD EPYC).", "r²SCAN single point with density of states (10 atoms, 98 k-points, 784-point k-mesh for the density of states): 31 s on 4 vCPUs (AMD EPYC).", "r²SCAN+SOC single point with density of states (10 atoms, 98 k-points, 784-point k-mesh for the density of states): 34 s on 16 vCPUs (AMD EPYC).", "Together these used 44 vCPU-minutes."]}}